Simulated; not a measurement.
{"formula": "CaPdAl", "space_group": "P-62m", "property": "electric field gradients and quadrupole couplings", "method": {"name": "r²SCAN", "program": "our DFT code", "known_error": "In our tests on 74 crystals, 83 quadrupole couplings of various elements lay typically 10% from the measured ones, and within 25% four times in five, though small ones can be far off."}, "notes": ["The gradients are for atoms at rest. Vzz is the tensor's principal value of largest size. A coupling is the size of eQVzz/h, for the isotope's tabulated quadrupole moment Q (Stone, IAEA, INDC(NDS)-0833, 2021). A site's number counts its element's sites in the structure's order."], "caution": "Some of these results are doubtful; see the notes after them.", "structure": {"cell": {"a": 6.94, "c": 4.341}, "sites": [["Ca", "3f", 0.418, 0, 0], ["Pd", "1a", 0, 0, 0], ["Pd", "2d", "1/3", "2/3", 0.5], ["Al", "3g", 0.7672, 0, 0.5]], "relaxed_in": "r²SCAN", "starting_structure": "a calculated one from the Open Quantum Materials Database"}, "values": {"sites": {"Ca": {"Vzz_1e21_V_per_m2": 1.93, "asymmetry": 0.83, "isotope": "43Ca", "quadrupole_coupling_size_MHz": 1.91, "highest_NQR_line_MHz": 0.378}, "Pd1": {"Vzz_1e21_V_per_m2": -12.2, "asymmetry": 0.0, "isotope": "105Pd", "quadrupole_coupling_size_MHz": 194, "highest_NQR_line_MHz": 58.3}, "Pd2": {"Vzz_1e21_V_per_m2": 11.6, "asymmetry": 0.0, "isotope": "105Pd", "quadrupole_coupling_size_MHz": 185, "highest_NQR_line_MHz": 55.4}, "Al": {"Vzz_1e21_V_per_m2": 1.32, "asymmetry": 0.59, "Vzz_axis": "at right angles to c", "isotope": "27Al", "quadrupole_coupling_size_MHz": 4.69, "highest_NQR_line_MHz": 1.33}}}, "ground_state": {"method": "r²SCAN", "program": "our DFT code", "energy_above_hull_meV_per_atom": 52, "magnetic_order": "none"}, "notes_on_the_results": {"notes": ["By Löwdin's projections, Al's p orbital along the axis of Vzz holds 0.73 electrons, and the two across it 0.82 each on average. These counts move charge from anions to cations, so they compare only between sites with like neighbours, and to about 0.03 electron. In our tests an imbalance of under 0.2 electron followed the gradient poorly.", "The gradient at Pd1 and Pd2 is what is left of large parts that cancel. In our repeats of gradients over 0.3 × 10²¹ V/m² that passed our other checks, our DFT code's and VASP's sizes differed by over a quarter at 3 of 36 sites of Pd and 12 of 55 of Pt.", "At Ca, Pd1 and Pd2, a coarser mesh of k-points may change the gradient by up to a quarter, or by 0.04 × 10²¹ V/m² where it is small.", "Where the asymmetry is near 1, Vzz's sign and axis say little.", "The remaining notes are on the crystal's structure and ground state.", "The crystal lies 52 meV per atom above another structure of this formula, one from the Materials Project in space group Pbcm."]}, "run_times": {"this_property": ["Our DFT code, r²SCAN single point with electric field gradients (9 atoms, 2,736 k-points): 25 s on 16 vCPUs (Intel Xeon).", "Our DFT code, r²SCAN single point with electric field gradients (9 atoms, 1,215 k-points): 60 s on 4 vCPUs (Intel Xeon).", "Our DFT code, r²SCAN single point (9 atoms, 588 k-points): 37 s on 4 vCPUs (Intel Xeon).", "Together these used 13 vCPU-minutes."]}}